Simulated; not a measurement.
{"formula": "Ba3CrU2O9", "space_group": "Cm", "property": "orbital make-up of the electronic states", "method": {"name": "r²SCAN+U (U = 1 eV on Cr and 1 eV on uranium), with Löwdin's projections of the states", "program": "dft", "known_error": "We haven't tested it with a U on an f shell, and without a U another choice of orbitals often changes a share by 10 to 60% of itself, and typically moves a centre by 0.1 eV, or by 0.3 for an early metal's d and 0.7 for a metal's p."}, "notes": ["The DFT code projects the states on free atoms' orbitals, made orthogonal by Löwdin's method, and our own script averages over energy, so counts and shares are approximate.", "A shell's centre is the mean energy of the middle 80% of its filled states, over all its element's atoms, and its marks are the means around their 10% and 90% points. Its count includes its share of the bonds, so a formally empty shell has one too.", "What a shell has below the lowest energy that is counted, as in the 2s bands of N, O and F, is left out, so its count can be short.", "Energies are from the valence-band top, and states are counted down to −12 eV, or −17 for Ba 5p. A shell may have gaps between its marks, so its centre is a mean and needn't be a level. Weight in a distant band can pull a mark far out, and the centre too.", "The U lowers the filled states of the shell that it acts on and raises the empty ones, so these figures depend on its size.", "In reality the 5f states of U are much changed by spin–orbit coupling and by correlation, which are left out, so their figures are only a rough guide.", "The shares of the highest filled and the lowest empty state are means over any states that are degenerate with them. Those within 0.3 eV can differ, since a flatter band nearby can outweigh that state.", "The rest of the states lies in shells that aren't named, such as most elements' outer s, or in no orbital, as between the atoms. Most metals' empty p shells aren't projected on, so their neighbours' counts and shares take in part of that weight.", "The empty d shell of Ba is projected on for the shares, and not for the counts.", "The d shells of Ba and U are wide enough to take in part of the neighbours' states, so their weight in the filled states can be too high.", "These states are calculated without spin–orbit coupling, which would split Ba 5p.", "The remaining notes are on the crystal's structure and ground state.", "The ground state's moments on uranium are the spins alone, without the orbital moments that spin–orbit coupling brings. The real moments on uranium, and their order, may be quite different, or they may vanish.", "In our tests on oxides, the gap in r²SCAN with a U missed measured ones by 0.5 eV on average, and was about as often too wide as too narrow.", "With spin–orbit coupling a gap in r²SCAN+U is usually too narrow, so it needn't be nearer the real one than the gap without.", "r²SCAN+U can choose the wrong magnetic order, or give one to a crystal that really has none.", "With a U, an order of the d orbitals can distort a crystal far more than it really does."], "caution": "The crystal's structure or ground state is in some doubt; see the notes after the results.", "structure": {"cell": {"a": 10.438, "b": 6, "c": 7.415, "beta": 90.19}, "sites": [["Ba", "2a", 0, 0, 0], ["Ba", "2a", 0.3313, 0, 0.3151], ["Ba", "2a", 0.6648, 0, 0.6605], ["Cr", "2a", 0.6652, 0, 0.1556], ["U", "2a", 0.3325, 0, 0.8419], ["U", "2a", 0.9988, 0, 0.4741], ["O", "2a", 0.1622, 0, 0.6507], ["O", "2a", 0.5079, 0, 0.0021], ["O", "2a", 0.8274, 0, 0.3143], ["O", "4b", 0.0849, 0.2573, 0.3154], ["O", "4b", 0.2421, 0.2639, 0.001], ["O", "4b", 0.4174, 0.2525, 0.6493]], "relaxed_in": "r²SCAN+U (U = 1 eV on Cr and 1 eV on uranium)", "starting_structure": "a calculated one from the Alexandria database"}, "values": {"filled_shells": {"Ba 5p": {"electrons_per_atom": 5.9, "centre_eV": -13.76, "lower_mark_eV": -14.0, "upper_mark_eV": -13.1}, "Cr 3d": {"electrons_per_atom": 4.0, "centre_eV": -3.72, "lower_mark_eV": -5.9, "upper_mark_eV": -2.0}, "U 6d": {"electrons_per_atom": 1.6, "centre_eV": -5.44, "lower_mark_eV": -6.4, "upper_mark_eV": -4.0}, "U 5f": {"electrons_per_atom": 2.7, "centre_eV": -2.44, "lower_mark_eV": -5.0, "upper_mark_eV": -0.1}, "O 2p": {"electrons_per_atom": 4.9, "centre_eV": -4.53, "lower_mark_eV": -6.0, "upper_mark_eV": -3.1}}, "shares_within_0.3_eV_of_the_valence_band_top_percent": {"U 5f": 89, "O 2p": 7, "U 6d": 1, "Ba 5d": 1, "Cr 3d": 1, "the rest": 1}, "shares_within_0.3_eV_of_the_conduction_band_bottom_percent": {"U 5f": 83, "O 2p": 6, "Cr 3d": 4, "Ba 5d": 3, "U 6d": 2, "the rest": 2}, "shares_of_the_highest_filled_state_percent": {"U 5f": 87, "O 2p": 11, "Ba 5d": 1, "the rest": 1}, "shares_of_the_lowest_empty_state_percent": {"U 5f": 77, "Ba 5d": 7, "O 2p": 5, "U 6d": 4, "Cr 3d": 3, "the rest": 3}}, "ground_state": {"method": "r²SCAN+U", "program": "dft", "energy_above_hull_meV_per_atom": 28, "magnetic_order": "ferrimagnetic"}, "notes_on_the_results": {"notes": ["The highest energy at which Ba 5p holds most of the states is −13.52 eV, and the next band begins 6.60 eV above that.", "The remaining notes are on the crystal's structure and ground state.", "The crystal's structure is within 0.1 Å of space group P3m1.", "The crystal's relaxation began in space group P-3m1 with 15 atoms in the primitive cell, and didn't keep that symmetry.", "Against the structure on which the magnetic orders were first compared, the lowest one's relaxation shifts atoms by up to 0.06 Å.", "The electrons with a U may settle in several states, and this is the lowest that a search found in this cell."]}, "run_times": {"this_property": ["r²SCAN+U single point with density of states, 2 runs (15 atoms, 100 k-points, 968-point k-mesh for the density of states, spin-polarised): 3.0 to 4.8 min each on 16 vCPUs (Intel Xeon).", "Of these, the runs added for the analysis of the shells (methods run: r²SCAN+U) used 49 vCPU-minutes.", "Of these, the runs added for the analysis of the band edges (methods run: r²SCAN+U) used 76 vCPU-minutes.", "A calculation may also rest on runs that weren't added for it."]}}